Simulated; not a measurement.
{"formula": "ScHf3Si4", "space_group": "Pm", "property": "electric field gradients and quadrupole couplings", "method": {"name": "r²SCAN", "program": "dft", "known_error": "In our tests on 74 crystals, 83 quadrupole couplings of various elements lay typically 10% from the measured ones, and within 25% four times in five, though small ones can be far off."}, "notes": ["The gradients are for atoms at rest. Vzz is the tensor's principal value of largest size. A coupling is the size of eQVzz/h, for the isotope's tabulated quadrupole moment Q (Stone, IAEA, INDC(NDS)-0833, 2021). A site's number counts its element's sites in the structure's order.", "Spin–orbit coupling is left out, which can move the gradients at and beside Hf. In our tests it moved some heavy elements' by next to nothing, and Bi's in Bi₂Se₃ by over half."], "structure": {"cell": {"a": 5.259, "b": 3.728, "c": 6.987, "beta": 90.35}, "sites": [["Sc", "1a", 0, 0, 0], ["Hf", "1a", 0.254, 0, 0.5013], ["Hf", "1b", 0.4981, 0.5, 0.1495], ["Hf", "1b", 0.7486, 0.5, 0.6443], ["Si", "1a", 0.514, 0, 0.8653], ["Si", "1a", 0.7368, 0, 0.3663], ["Si", "1b", 0.0121, 0.5, 0.2829], ["Si", "1b", 0.2348, 0.5, 0.7825]], "relaxed_in": "r²SCAN", "starting_structure": "a calculated one from the Materials Project"}, "values": {"sites": {"Sc": {"Vzz_1e21_V_per_m2": 0.55, "asymmetry": 0.75, "Vzz_axis": "towards a neighbouring Si", "isotope": "45Sc", "quadrupole_coupling_size_MHz": 2.92, "highest_NQR_line_MHz": 0.588}, "Hf1": {"Vzz_1e21_V_per_m2": 3.4, "asymmetry": 0.67, "isotope": "177Hf", "quadrupole_coupling_size_MHz": 277, "highest_NQR_line_MHz": 56.6}, "Hf2": {"Vzz_1e21_V_per_m2": -2.38, "asymmetry": 0.48, "isotope": "177Hf", "quadrupole_coupling_size_MHz": 194, "highest_NQR_line_MHz": 40.6}, "Hf3": {"Vzz_1e21_V_per_m2": -4.55, "asymmetry": 0.01, "isotope": "177Hf", "quadrupole_coupling_size_MHz": 371, "highest_NQR_line_MHz": 79.5}, "Si1": {"Vzz_1e21_V_per_m2": -2.16, "asymmetry": 0.07}, "Si2": {"Vzz_1e21_V_per_m2": -1.89, "asymmetry": 0.01}, "Si3": {"Vzz_1e21_V_per_m2": -1.96, "asymmetry": 0.3}, "Si4": {"Vzz_1e21_V_per_m2": -1.75, "asymmetry": 0.27}}}, "ground_state": {"method": "r²SCAN", "program": "dft", "energy_above_hull_meV_per_atom": 13, "magnetic_order": "none"}, "notes_on_the_results": {"notes": ["At Hf1, Hf2, Hf3, Si1, Si2, Si3 and Si4, a coarser mesh of k-points may change the gradient by up to a quarter, or by 0.04 × 10²¹ V/m² where it is small."]}, "run_times": {"this_property": ["r²SCAN single point with electric field gradients, 2 runs (8 atoms): 34 s (1,296 k-points) and 46 s (2,816 k-points) on 16 vCPUs (AMD EPYC)."]}}